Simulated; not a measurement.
{"formula": "SrOs2O8", "space_group": "C2/m", "property": "orbital make-up of the electronic states", "method": {"name": "r²SCAN+rVV10, with Löwdin's projections of the states", "program": "our DFT code", "known_error": "In our tests on 61 crystals, our DFT code and VASP agreed within 0.05 eV on a centre and 1 point on a share nine times in ten, but another choice of orbitals often changes a share by 10 to 60% of itself, and typically moves a centre by 0.1 eV, or by 0.3 for an early metal's d and 0.7 for a metal's p."}, "notes": ["Our DFT code projects the states on free atoms' orbitals, made orthogonal by Löwdin's method, and our own script averages over energy, so counts and shares are approximate.", "A shell's centre is the mean energy of the middle 80% of its filled states, over all its element's atoms, and its marks are the means around their 10% and 90% points. Its count includes its share of the bonds, so a formally empty shell has one too.", "What a shell has below the lowest energy that is counted, as in the 2s bands of N, O and F, is left out, so its count can be short.", "Energies are from the Fermi level, and states are counted down to −12 eV. A shell may have gaps between its marks, so its centre is a mean and needn't be a level. Weight in a distant band can pull a mark far out, and the centre too.", "Densities of states are of both spins, and are converged to about 5%, except beside narrow peaks and in dips. Those at the Fermi level are averaged over about 0.1 eV, so beside a steep edge they take in its tail.", "The rest of the states lies in shells that aren't named, such as most elements' outer s, or in no orbital, as between the atoms. Most metals' empty p shells aren't projected on, so their neighbours' counts and shares take in part of that weight.", "The empty d shell of Sr is projected on for the shares, and not for the counts.", "The d shell of Sr is wide enough to take in part of the neighbours' states, so its weight at the Fermi level can be too high.", "These states are calculated without spin–orbit coupling, which would split Os 5d.", "The remaining notes are on the crystal's structure and ground state.", "Without a U, r²SCAN+rVV10 can turn an insulating oxide or halide with moments into a metal.", "The magnetic orders were compared without spin–orbit coupling, which is strong on Os, and can change which is lowest.", "r²SCAN+rVV10 can give a metal moments that are too large, or that the real one lacks, and can choose the wrong order."], "structure": {"cell": {"a": 11.674, "b": 6.356, "c": 4.766, "beta": 93.56}, "sites": [["Sr", "2a", 0, 0, 0], ["Os", "4i", 0.3357, 0, 0.3756], ["O", "4i", 0.1918, 0, 0.2562], ["O", "4i", 0.3414, 0, 0.7388], ["O", "8j", 0.0941, 0.2728, 0.7246]], "relaxed_in": "r²SCAN+rVV10", "starting_structure": "a calculated one, made by putting other elements into a structure from the Materials Project or the Crystallography Open Database and relaxing it with the learned potential PET-OMat"}, "values": {"filled_shells": {"Os 5d": {"electrons_per_atom": 4.8, "centre_eV": -7.75, "lower_mark_eV": -8.3, "upper_mark_eV": -4.0}, "O 2p": {"electrons_per_atom": 4.7, "centre_eV": -5.26, "lower_mark_eV": -8.0, "upper_mark_eV": -3.5}}, "states_at_the_fermi_level_per_eV_per_atom": 0.47, "mean_states_per_eV_per_atom_in_ranges_from_the_fermi_level": {"−1.5 to 0 eV": 0.12, "−0.3 to 0 eV": 0.45, "0 to 0.3 eV": 0.62, "0 to 1.5 eV": 0.36}, "shares_at_the_fermi_level_percent": {"O 2p": 56, "Os 5d": 41, "Sr 4d": 1, "the rest": 2}, "states_at_the_fermi_level_per_eV_per_atom_of_its_element": {"Sr 4d": 0.062, "Os 5d": 1.06, "O 2p": 0.36}}, "ground_state": {"method": "r²SCAN+rVV10", "program": "our DFT code", "energy_above_hull_meV_per_atom": 89, "magnetic_order": "ferromagnetic"}, "notes_on_the_results": {"notes": ["Within 1.5 eV of the Fermi level the density of states, per eV and atom and averaged over about 0.1 eV, is highest (0.74) at +0.90 eV. It stays above half of that from +0.48 to +1.03 eV. Unaveraged, it is under 0.002, as in a gap or a very light band, from about −3.23 to −0.63 eV.", "The remaining notes are on the crystal's structure and ground state.", "The crystal's relaxation began in space group P-3m1 with 11 atoms in the primitive cell, and didn't keep that symmetry."]}, "run_times": {"this_property": ["Our DFT code, r²SCAN+rVV10 single point with density of states, 2 runs (11 atoms, 392 k-points, 2,016-point k-mesh for the density of states, spin-polarised): 99 s to 2.4 min each on 16 vCPUs (Intel Xeon).", "Of these, the runs added for the analysis of the shells (methods run: r²SCAN+rVV10) used 26 vCPU-minutes.", "Of these, the runs added for the analysis of the Fermi level (methods run: r²SCAN+rVV10) used 38 vCPU-minutes.", "A calculation may also rest on runs that weren't added for it."]}}